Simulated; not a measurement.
{"formula": "Sc8FeAl2", "space_group": "C2/m", "property": "magnetic ground state among collinear orders", "method": {"name": "r²SCAN", "program": "dft", "known_error": "On metals of V to Ni other than oxides and halides in our tests, it told rightly whether a magnet has a net moment or is an antiferromagnet in 82 of 96, made strong magnets' net moments 14% too large on average, and gave moments to 13 of 22 that have no magnetic order. Its competing phases and elements may have used any of our builds. Put on one zero, their energies agreed within 0.13 meV per atom in nine of ten, but about one magnetic run in fifty ended in another state."}, "notes": ["The moments are spins alone, and a site's is that within a sphere whose radius is about 0.4 of its atom's shortest bond.", "A label such as Sc1 counts that element's sites, in the structure's order.", "The polarisation is averaged over about 0.1 eV.", "Moments that are too large can reverse the polarisation's sign, as they do in iron.", "r²SCAN puts the magnetic metals Cr, Fe and Co too low in energy beside many of their compounds, so one that has been made can seem unstable, most of all where that element is among its competing phases.", "In our tests r²SCAN made most magnetic metals' net moments too large, a few by over half. A weak moment can be several times too large, and even a large one may not be real."], "caution": "Some of these results are doubtful; see the notes after them.", "structure": {"cell": {"a": 16.169, "b": 4.725, "c": 6.207, "beta": 96.48}, "sites": [["Sc", "4i", 0.0895, 0, 0.3913], ["Sc", "4i", 0.1597, 0, 0.9159], ["Sc", "4i", 0.2849, 0, 0.373], ["Sc", "4i", 0.4717, 0, 0.2208], ["Fe", "2a", 0, 0, 0], ["Al", "4i", 0.3406, 0, 0.8296]], "relaxed_in": "r²SCAN", "starting_structure": "a calculated one from the Alexandria database"}, "values": {"magnetic_order": "ferrimagnetic", "kind_of_order_is_decided_in_this_method": false, "net_moment_μB_per_formula_unit": 0.36, "magnetisation_T": 0.018, "site_moments_μB": {"Sc1": -0.16, "Sc2": -0.05, "Sc3": -0.03, "Sc4": -0.16, "Fe": 1.79}, "spin_polarisation_at_fermi_level_percent": 13, "list_of_orders": [{"order": "parallel spins on Fe", "energy_meV_per_magnetic_atom": 0}, {"order": "spins opposed in none of the Fe–Fe pairs at 4.72 Å, none at 6.21 Å and all at 8.42 Å", "energy_meV_per_magnetic_atom": 4.8}, {"order": "spins opposed in none of the Fe–Fe pairs at 4.72 Å, half at 6.21 Å and none at 8.42 Å", "energy_meV_per_magnetic_atom": 14.8}, {"order": "spins opposed in none of the Fe–Fe pairs at 4.72 Å, all at 6.21 Å and all at 8.42 Å", "energy_meV_per_magnetic_atom": 32}, {"order": "spins opposed in all of the Fe–Fe pairs at 4.72 Å, none at 6.21 Å and half at 8.42 Å", "energy_meV_per_magnetic_atom": 36}]}, "ground_state": {"method": "r²SCAN", "program": "dft", "energy_above_hull_meV_per_atom": 84}, "notes_on_the_results": {"notes": ["By their coarse meshes of k-points, the list's energies can be several meV off.", "The magnetic order is undecided, since the lowest states are too close to rank with confidence. One of them has opposed spins and no net moment, and the values are for another. The sites' moments are largely cancelled by an opposed spin that is spread over the other atoms and between them.", "This is the lowest state found from 12 collinear starts. The list's distances and energies, per Fe, are from rougher runs with fewer k-points, on the structure relaxed from parallel spins. With the two compared states relaxed and with the full k-points, the best other state whose large spins aren't parallel lies 3.4 meV per Fe higher. The list leaves out further states, from +32 up."]}}